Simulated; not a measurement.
{"formula": "Sr5Au2Zn", "space_group": "I4/mcm", "property": "electric field gradients and quadrupole couplings", "method": {"name": "r²SCAN", "program": "dft", "known_error": "These runs use the DFT code's usual PAW data, as the ground state did."}, "notes": ["The gradients are for atoms at rest. Vzz is the tensor's principal value of largest size. A coupling is the size of eQVzz/h, for the isotope's tabulated quadrupole moment Q (Stone, IAEA, INDC(NDS)-0833, 2021). A site's number counts its element's sites in the structure's order.", "Spin–orbit coupling is left out, which can move the gradients at and beside Au. In our tests it moved some heavy elements' by next to nothing, and Bi's in Bi₂Se₃ by over half.", "The gradients are those of the magnetic state, whose order, uneven filling of the orbitals or slight distortion can give a site a gradient or an asymmetry that the structure's symmetry forbids. Where it makes a site's atoms differ, the largest is given. An NQR line leaves out the hyperfine field of that order, which would split it."], "caution": "Some of these results are doubtful; see the notes after them.", "structure": {"cell": {"a": 8.42, "c": 15.567}, "sites": [["Sr", "4c", 0, 0, 0], ["Sr", "16l", 0.1681, 0.6681, 0.1404], ["Au", "8h", 0.3728, 0.8728, 0], ["Zn", "4a", 0, 0, 0.25]], "relaxed_in": "r²SCAN", "starting_structure": "a calculated one from the Alexandria database"}, "values": {"sites": {"Sr1": {"Vzz_1e21_V_per_m2": 2.97, "asymmetry": 0.0, "isotope": "87Sr", "quadrupole_coupling_size_MHz": 21.9, "highest_NQR_line_MHz": 3.65}, "Sr2": {"Vzz_1e21_V_per_m2": 0.61, "asymmetry": 0.44, "isotope": "87Sr", "quadrupole_coupling_size_MHz": 4.47, "highest_NQR_line_MHz": 0.734}, "Au": {"Vzz_1e21_V_per_m2": -10.1, "asymmetry": 0.04, "Vzz_axis": "at right angles to c (towards a neighbouring Au)", "isotope": "197Au", "quadrupole_coupling_size_MHz": 134, "highest_NQR_line_MHz": 66.9}, "Zn": {"Vzz_1e21_V_per_m2": -0.4, "asymmetry": 0.0, "isotope": "67Zn", "quadrupole_coupling_size_MHz": 1.19, "highest_NQR_line_MHz": 0.357}}}, "ground_state": {"method": "r²SCAN", "program": "dft", "energy_above_hull_meV_per_atom": 7, "magnetic_order": "ferromagnetic"}, "notes_on_the_results": {"notes": ["Among the atoms of Au, Vzz lies along 2 different directions.", "The gradient at Au is less sure than the known error says. Those of linear gold(I) were 11 to 38% too small, and those of square-planar gold(III) up to 1.9 mm/s off, most of all where the measured one is near zero.", "At Sr1, Sr2 and Zn, a coarser mesh of k-points may change the gradient by up to a quarter, or by 0.04 × 10²¹ V/m² where it is small.", "The remaining notes are on the crystal's structure and ground state.", "DFT often gives a metal weak moments that the real one lacks, so this one's may not be real."]}, "run_times": {"this_property": ["r²SCAN single point with electric field gradients (16 atoms, 392 k-points, spin-polarised): 4.8 min on 16 vCPUs (Intel Xeon).", "r²SCAN single point with electric field gradients on a coarser k-mesh as a check (16 atoms, 200 k-points, spin-polarised): 5.8 min on 4 vCPUs (Intel Xeon).", "Together these used 1.7 vCPU-hours."]}}